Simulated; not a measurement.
{"formula": "YbY2RhPd2Pb3", "space_group": "Amm2", "property": "orbital make-up of the electronic states", "method": {"name": "r²SCAN, with Löwdin's projections of the states", "program": "our DFT code", "known_error": "In our tests on 61 crystals, our DFT code and VASP agreed within 0.05 eV on a centre and 1 point on a share nine times in ten, but another choice of orbitals often changes a share by 10 to 60% of itself, and typically moves a centre by 0.1 eV, or by 0.3 for an early metal's d and 0.7 for a metal's p."}, "notes": ["Our DFT code projects the states on free atoms' orbitals, made orthogonal by Löwdin's method, and our own script averages over energy, so counts and shares are approximate.", "A shell's centre is the mean energy of the middle 80% of its filled states, over all its element's atoms, and its marks are the means around their 10% and 90% points. Its count includes its share of the bonds, so a formally empty shell has one too.", "Energies are from the Fermi level, and states are counted down to −12 eV, or −17 for Yb 5d, Y 4d, Pb 6s and Pb 6p. A shell may have gaps between its marks, so its centre is a mean and needn't be a level. Weight in a distant band can pull a mark far out, and the centre too.", "Densities of states are of both spins, and are converged to about 5%, except beside narrow peaks and in dips. Those at the Fermi level are averaged over about 0.1 eV, so beside a steep edge they take in its tail.", "The rest of the states lies in shells that aren't named, such as most elements' outer s, or in no orbital, as between the atoms. Most metals' empty p shells aren't projected on, so their neighbours' counts and shares take in part of that weight.", "The d shells of Yb and Y are wide enough to take in part of the neighbours' states, so their weight in the filled states and at the Fermi level can be too high.", "These states are calculated without spin–orbit coupling, which would split Pb 6p and Yb 4f.", "The remaining notes are on the crystal's structure and ground state.", "r²SCAN binds trivalent Yb too weakly, by about 0.6 eV for each Yb atom beyond its usual error, and divalent YbCl₂ by 0.4, in our tests against measurement. It also puts Yb's filled 4f levels too high, which narrows the gap of a compound of divalent Yb or closes it."], "caution": "The crystal's structure or ground state is in some doubt; see the notes after the results.", "structure": {"cell": {"a": 3.788, "b": 13.551, "c": 7.817}, "sites": [["Yb", "2a", 0, 0, 0], ["Y", "4d", 0, 0.1989, 0.4028], ["Rh", "2a", 0, 0, 0.5978], ["Pd", "4e", 0.5, 0.1692, 0.1041], ["Pb", "2b", 0.5, 0, 0.3332], ["Pb", "4e", 0.5, 0.1315, 0.7364]], "relaxed_in": "r²SCAN", "starting_structure": "a calculated one from the Open Quantum Materials Database"}, "values": {"filled_shells": {"Yb 5d": {"electrons_per_atom": 1.9, "centre_eV": -3.34, "lower_mark_eV": -9.2, "upper_mark_eV": -0.4}, "Yb 4f": {"electrons_per_atom": 13.7, "centre_eV": -0.61, "lower_mark_eV": -0.9, "upper_mark_eV": -0.3}, "Y 4d": {"electrons_per_atom": 1.9, "centre_eV": -2.35, "lower_mark_eV": -6.4, "upper_mark_eV": -0.3}, "Rh 4d": {"electrons_per_atom": 8.4, "centre_eV": -2.27, "lower_mark_eV": -3.7, "upper_mark_eV": -1.0}, "Pd 4d": {"electrons_per_atom": 9.3, "centre_eV": -3.29, "lower_mark_eV": -4.0, "upper_mark_eV": -2.3}, "Pb 6s": {"electrons_per_atom": 1.4, "centre_eV": -9.12, "lower_mark_eV": -10.2, "upper_mark_eV": -5.2}, "Pb 6p": {"electrons_per_atom": 2.8, "centre_eV": -2.66, "lower_mark_eV": -4.8, "upper_mark_eV": -0.5}}, "states_at_the_fermi_level_per_eV_per_atom": 0.85, "mean_states_per_eV_per_atom_in_ranges_from_the_fermi_level": {"−1.5 to 0 eV": 1.56, "−0.3 to 0 eV": null, "0 to 0.3 eV": 0.52, "0 to 1.5 eV": 0.46}, "shares_at_the_fermi_level_percent": {"Yb 4f": 45, "Y 4d": 18, "Pb 6p": 14, "Yb 5d": 7, "Rh 4d": 5, "Pd 4d": 3, "Pb 6s": 1, "the rest": 7}, "states_at_the_fermi_level_per_eV_per_atom_of_its_element": {"Yb 5d": 0.52, "Yb 4f": 3.47, "Y 4d": 0.69, "Rh 4d": 0.35, "Pd 4d": 0.13, "Pb 6s": 0.015, "Pb 6p": 0.36}}, "ground_state": {"method": "r²SCAN", "program": "our DFT code", "energy_above_hull_meV_per_atom": 3, "magnetic_order": "antiferromagnetic", "kind_of_order_is_decided_in_this_method": false}, "notes_on_the_results": {"notes": ["No value is given for the mean density of states from −0.3 to 0 eV, since the k-mesh may be too coarse for it.", "Within 1.5 eV of the Fermi level the density of states, per eV and atom and averaged over about 0.1 eV, is highest (4.53) at −0.70 eV. It stays above half of that from −0.78 to −0.58 eV. Within 1.5 eV of the Fermi level it is lowest (0.27) at +0.65 eV.", "The remaining notes are on the crystal's structure and ground state.", "The magnetic order is undecided, since the lowest states are too close to rank with confidence. DFT often gives a metal weak moments that the real one lacks, so this one's may not be real.", "Spin–orbit coupling takes the ground state's largest spin moment from 0.29 to 0.18 μB."]}, "run_times": {"this_property": ["Our DFT code, r²SCAN single point with density of states, with its SCF unconverged (18 atoms, 6×6×6 k-mesh, 10×10×10 k-mesh for the density of states, spin-polarised): 18 min on 16 vCPUs (Intel Xeon).", "Our DFT code, r²SCAN single point with density of states (18 atoms, 6×6×6 k-mesh, 10×10×10 k-mesh for the density of states, spin-polarised): 10 min on 32 vCPUs (AMD EPYC).", "Together these used 10 vCPU-hours."]}}